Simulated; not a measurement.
{"material": "amorphous SiO₂/largely crystalline HfO₂ with an oxide layer of 50% Al and 50% Tc", "family": "dipole layers between amorphous silica and largely crystalline hafnia", "design": {"dopant": "Tc", "codopant": "Al", "share": 50}, "added_cations_1e14_per_cm2": {"Al": 3.63, "Tc": 3.63}, "method": "Learned potentials made this structure. NEP89 quenched the two films, and PET-MAD relaxed them, and then, with every mass set to 25 u, melted the middle of the stack at 5000 K, held it at 3200 K for 4.5 ps, cooled it to 1400 K in 9 ps and then to 100 K, and relaxed it. r²SCAN at 500 eV (PAW, Γ point, dipole correction) then relaxed it for up to 12 steps, towards 0.12 eV/Å. Atoms tagged 0 stayed where the potentials put them, and those tagged 2 moved as one body. The undoped stacks' and crystalline oxides' values were calculated beforehand in the DFT code, with the same PAW files. A threshold shift is the vacuum step of a blank, which is the same stack with a layer of HfO₂, less this stack's. In trials with Tc alone, no chain of bonds joined the silica to the hafnia in 8 of 11 cells. The shift of such a cell is that of two separate faces with the oxide between them, and not of a bonded gate stack.", "check_against_measurements": "This method missed its check: for six elements, differences between mean shifts were 0.32 V off, where 0.25 was allowed and predicting no change gives 0.44. That supports a large change's direction, and not its size. The other quantities are unchecked. Measured with Al alone, in other stacks: +40 mV for each 10¹⁴/cm² (Suarez-Segovia et al., IEEE Electron Device Letters), and +0.12 V for 0.56 nm of its oxide (Zheng et al., IEEE Transactions on Electron Devices, 2022). No measured shift was compared for Tc.", "limits": "There is no silicon channel, gate metal or fixed charge, and the layer was put at the interface by hand. The potentials have no explicit long-range electrostatics. PET-MAD's energies favour large dipoles more than r²SCAN's do, so it probably exaggerates differences between layers. The slab's free faces can set its gap. The melt's height is fixed by an assumed volume for each oxide, which the added thickness mostly repeats.", "note": "This is one small glass. Its step scatters from glass to glass by 0.6 to 1.2 V, depending on the layer, so only the mean of many is a prediction. A state's shares are as the DFT code divides it among the atoms, and another division would give other shares.", "zero_of_the_shifts": "The blank only adds HfO₂ to HfO₂, which should shift nothing, yet its vacuum step lies 0.26 ± 0.05 V from that of the stack with no layer, for an unknown cause. So the zero of these shifts is unsure by about that much, and those from the blank were mostly more negative than the measured ones.", "r2SCAN": {"vacuum_step_hafnia_less_silica_eV": -0.674, "slab_gap_eV": 0.465, "highest_filled_state_shares": {"O": 0.96, "Si": 0.0, "Hf": 0.04, "Al": 0.0, "Tc": 0.0}, "lowest_empty_state_shares": {"O": 0.49, "Si": 0.01, "Hf": 0.01, "Al": 0.0, "Tc": 0.49}, "threshold_shift_V": -0.871, "largest_force_left_eV_per_angstrom": 0.095, "dopants": {"Al": {"effective_coordination_number": 3.9, "oxygen_bond_angstrom": 1.76, "share_of_its_oxygens_on_Si": 0.25, "share_of_its_oxygens_on_Hf": 0.56}, "Tc": {"effective_coordination_number": 3.97, "oxygen_bond_angstrom": 1.723, "share_of_its_oxygens_on_Si": 0.12, "share_of_its_oxygens_on_Hf": 0.29}}, "Si_O_Si_bridges": 43, "oxygens_on_one_Si": 10, "O_O_bonds": 0}, "structure_from_the_learned_potentials": {"cell_angstrom": [10.5, 10.5, 31.0], "elements": "O Si Si Si O O O Si O O O O O O O Si O O Si Si O O Si O O Si O O Si O Si O Si O Si O O O Si O O O O O Si Si O O O Si O O O O Si O O Si O O O O O Si O Si O Si Si Si O O O O O Hf O Hf O O Hf Hf Hf Hf Hf O O O Hf O O O O Hf O Hf O O O O O O O O O O O O O Hf O Hf Hf O Hf Hf O O O O Hf Hf O O O Hf O O Hf O Hf Hf Hf O O O Hf O O O O Hf O O O Al Al O O O O Al O Tc O O Tc O O O O O Tc O O O Al O O Tc O O", "tags": "1110101001101010110001001000111010000111111011110110101010000101001110101111211111112121212222212212122212221221222111112111222111222211221221211111111111111111111111111111", "positions_angstrom": [[3.062, 4.538, 16.211], [6.491, 9.746, 10.625], [4.442, 5.137, 16.936], [6.634, 8.382, 7.723], [5.675, 1.734, 13.15], [3.826, 2.789, 9.038], [5.67, 0.648, 10.679], [9.465, 2.589, 8.491], [0.504, 2.255, 8.027], [9.38, 5.607, 13.551], [10.31, 8.736, 10.789], [0.215, 10.23, 7.984], [7.668, 9.988, 15.679], [9.564, 5.928, 6.304], [5.728, 8.688, 11.566], [0.152, 10.073, 6.349], [1.699, 3.293, 14.222], [6.136, 3.25, 11.038], [8.408, 1.641, 6.054], [4.251, 2.934, 7.498], [5.741, 6.997, 7.725], [5.819, 6.955, 13.619], [5.97, 5.375, 7.646], [7.142, 5.053, 6.582], [8.023, 5.029, 11.31], [5.689, 0.572, 6.316], [8.088, 7.968, 7.18], [10.138, 7.206, 8.614], [0.411, 2.106, 10.91], [3.661, 7.21, 12.031], [6.574, 4.758, 10.685], [8.391, 1.663, 7.689], [3.105, 3.345, 10.396], [6.766, 9.087, 9.165], [2.854, 0.858, 6.362], [1.548, 0.157, 5.69], [4.211, 0.313, 5.646], [1.146, 0.821, 10.206], [0.244, 7.322, 10.103], [6.768, 4.102, 13.677], [5.722, 6.022, 11.189], [9.608, 9.975, 13.094], [1.49, 3.285, 10.614], [4.683, 4.481, 7.199], [9.105, 9.08, 11.834], [5.29, 7.253, 12.136], [5.254, 0.961, 17.712], [9.51, 2.393, 10.104], [3.076, 2.492, 6.437], [6.852, 2.522, 13.976], [1.842, 7.055, 10.198], [6.43, 4.784, 9.082], [7.982, 10.028, 11.174], [9.149, 4.119, 8.094], [8.975, 6.074, 12.076], [2.651, 0.53, 7.972], [4.211, 6.431, 17.821], [9.586, 7.378, 7.08], [9.504, 0.503, 5.656], [8.792, 3.213, 5.655], [6.974, 1.133, 5.465], [3.757, 2.387, 11.528], [6.045, 9.573, 6.81], [5.333, 1.962, 11.59], [5.433, 1.809, 7.353], [8.686, 4.574, 6.6], [0.126, 1.825, 12.452], [9.61, 1.068, 13.482], [2.684, 6.184, 11.277], [1.196, 0.878, 8.606], [8.203, 1.834, 13.389], [10.424, 8.464, 6.183], [2.819, 7.621, 19.722], [5.379, 4.843, 20.515], [9.766, 2.877, 19.663], [9.694, 5.94, 15.482], [10.14, 1.251, 23.719], [2.616, 3.08, 17.831], [4.878, 7.925, 21.915], [1.614, 4.686, 18.684], [1.274, 6.321, 20.194], [10.267, 3.827, 21.45], [6.627, 8.68, 21.306], [5.023, 0.762, 19.687], [6.64, 5.03, 25.108], [1.428, 7.786, 21.859], [4.891, 8.982, 25.472], [4.783, 9.18, 19.579], [4.891, 7.614, 24.002], [8.612, 2.436, 21.894], [3.136, 3.78, 23.522], [6.64, 6.498, 23.713], [10.143, 3.78, 23.525], [10.139, 5.029, 25.111], [3.138, 1.251, 23.717], [6.405, 2.522, 17.503], [4.887, 3.733, 25.473], [1.392, 8.979, 25.474], [5.696, 8.414, 16.876], [10.139, 6.499, 23.718], [7.925, 4.968, 21.414], [1.392, 3.732, 25.485], [1.389, 0.922, 25.534], [8.39, 0.925, 25.533], [1.494, 10.204, 20.982], [8.386, 6.177, 25.532], [6.647, 3.778, 23.525], [4.891, 0.923, 25.526], [7.484, 4.535, 18.612], [4.89, 2.364, 24.001], [6.647, 9.027, 23.519], [8.226, 1.543, 20.182], [1.389, 7.614, 23.999], [1.389, 6.175, 25.532], [8.39, 7.616, 24.0], [9.931, 1.103, 16.908], [9.324, 10.434, 20.277], [8.222, 8.573, 18.005], [1.246, 5.975, 15.051], [6.703, 0.055, 20.725], [10.14, 10.276, 25.105], [3.158, 8.925, 21.318], [6.824, 7.081, 19.903], [0.04, 9.846, 17.395], [3.142, 6.5, 23.717], [6.642, 10.279, 25.104], [10.142, 9.028, 23.518], [8.45, 8.092, 21.853], [10.114, 4.294, 18.27], [7.995, 7.201, 15.596], [1.389, 2.366, 24.008], [8.392, 2.368, 24.006], [3.139, 10.275, 25.104], [8.395, 3.734, 25.483], [3.835, 0.447, 21.334], [4.037, 4.898, 13.856], [3.139, 5.028, 25.109], [6.644, 1.25, 23.714], [10.118, 1.214, 14.998], [4.892, 6.176, 25.535], [8.393, 8.982, 25.475], [10.255, 9.117, 21.348], [3.139, 9.027, 23.517], [9.328, 4.316, 16.409], [4.671, 3.765, 17.856], [3.989, 8.026, 18.441], [10.072, 8.318, 18.071], [8.254, 1.611, 17.902], [3.032, 1.905, 19.421], [1.235, 2.4, 21.788], [9.939, 5.401, 19.93], [5.763, 5.353, 14.27], [6.679, 2.32, 15.573], [3.156, 10.317, 15.95], [1.855, 5.46, 12.542], [1.928, 9.89, 14.902], [6.919, 5.329, 20.096], [5.71, 5.279, 15.99], [8.451, 7.636, 12.233], [0.665, 2.578, 17.472], [0.023, 7.97, 19.711], [10.205, 6.13, 11.036], [7.335, 8.555, 16.496], [3.395, 4.939, 10.513], [6.361, 2.3, 19.655], [4.56, 10.222, 15.057], [2.266, 1.287, 20.938], [10.239, 6.786, 17.244], [2.832, 1.48, 16.462], [2.312, 4.831, 14.214], [1.31, 5.092, 21.644], [3.15, 9.131, 17.277]]}, "structure_after_r2SCAN": {"cell_angstrom": [10.5, 10.5, 31.0], "elements": "O Si Si Si O O O Si O O O O O O O Si O O Si Si O O Si O O Si O O Si O Si O Si O Si O O O Si O O O O O Si Si O O O Si O O O O Si O O Si O O O O O Si O Si O Si Si Si O O O O O Hf O Hf O O Hf Hf Hf Hf Hf O O O Hf O O O O Hf O Hf O O O O O O O O O O O O O Hf O Hf Hf O Hf Hf O O O O Hf Hf O O O Hf O O Hf O Hf Hf Hf O O O Hf O O O O Hf O O O Al Al O O O O Al O Tc O O Tc O O O O O Tc O O O Al O O Tc O O", "tags": "1110101001101010110001001000111010000111111011110110101010000101001110101111211111112121212222212212122212221221222111112111222111222211221221211111111111111111111111111111", "positions_angstrom": [[3.138, 4.404, 16.163], [6.559, 9.746, 10.632], [4.506, 4.962, 16.938], [6.634, 8.382, 7.723], [5.721, 1.733, 13.168], [3.826, 2.789, 9.038], [5.769, 0.662, 10.695], [9.465, 2.589, 8.491], [0.504, 2.255, 8.027], [9.483, 5.566, 13.551], [10.399, 8.676, 10.798], [0.215, 10.23, 7.984], [7.84, 9.839, 15.833], [9.564, 5.928, 6.304], [5.804, 8.712, 11.615], [0.152, 10.073, 6.349], [1.838, 3.194, 14.147], [6.149, 3.279, 11.074], [8.408, 1.641, 6.054], [4.251, 2.934, 7.498], [5.741, 6.997, 7.725], [5.88, 6.901, 13.62], [5.97, 5.375, 7.646], [7.142, 5.053, 6.582], [8.068, 5.0, 11.317], [5.689, 0.572, 6.316], [8.088, 7.968, 7.18], [10.138, 7.206, 8.614], [0.422, 2.098, 10.92], [3.738, 7.203, 12.025], [6.616, 4.765, 10.678], [8.391, 1.663, 7.689], [3.138, 3.31, 10.418], [6.766, 9.087, 9.165], [2.854, 0.858, 6.362], [1.548, 0.157, 5.69], [4.211, 0.313, 5.646], [1.148, 0.816, 10.206], [0.296, 7.268, 10.087], [6.899, 4.039, 13.749], [5.806, 6.067, 11.156], [9.68, 9.902, 13.081], [1.525, 3.268, 10.659], [4.683, 4.481, 7.199], [9.178, 9.023, 11.815], [5.368, 7.259, 12.143], [5.307, 0.705, 17.753], [9.527, 2.4, 10.108], [3.076, 2.492, 6.437], [6.914, 2.451, 14.031], [1.899, 6.992, 10.193], [6.43, 4.784, 9.082], [8.074, 9.98, 11.137], [9.149, 4.119, 8.094], [9.05, 6.024, 12.078], [2.651, 0.53, 7.972], [4.268, 6.222, 17.869], [9.586, 7.378, 7.08], [9.504, 0.503, 5.656], [8.792, 3.213, 5.655], [6.974, 1.133, 5.465], [3.799, 2.335, 11.529], [6.045, 9.573, 6.81], [5.385, 1.96, 11.606], [5.433, 1.809, 7.353], [8.686, 4.574, 6.6], [0.133, 1.796, 12.458], [9.676, 0.983, 13.501], [2.76, 6.164, 11.289], [1.196, 0.878, 8.606], [8.25, 1.719, 13.476], [10.424, 8.464, 6.183], [2.858, 7.371, 19.783], [5.438, 4.556, 20.505], [9.842, 2.588, 19.727], [9.773, 5.762, 15.52], [10.194, 0.954, 23.788], [2.694, 2.838, 17.911], [4.935, 7.65, 21.97], [1.687, 4.429, 18.707], [1.323, 6.052, 20.258], [10.339, 3.535, 21.527], [6.693, 8.407, 21.409], [5.099, 0.462, 19.745], [6.694, 4.734, 25.176], [1.481, 7.503, 21.918], [4.946, 8.686, 25.54], [4.853, 8.91, 19.625], [4.946, 7.318, 24.07], [8.664, 2.14, 21.945], [3.19, 3.483, 23.59], [6.694, 6.201, 23.782], [10.198, 3.483, 23.593], [10.194, 4.732, 25.179], [3.192, 0.954, 23.785], [6.463, 2.261, 17.565], [4.941, 3.436, 25.541], [1.447, 8.682, 25.542], [5.808, 8.212, 16.89], [10.193, 6.202, 23.786], [7.984, 4.672, 21.442], [1.446, 3.435, 25.553], [1.443, 0.625, 25.603], [8.444, 0.628, 25.602], [1.557, 9.933, 21.068], [8.44, 5.88, 25.6], [6.701, 3.481, 23.593], [4.945, 0.626, 25.595], [7.567, 4.27, 18.638], [4.945, 2.067, 24.069], [6.702, 8.73, 23.587], [8.297, 1.263, 20.243], [1.443, 7.317, 24.067], [1.443, 5.879, 25.6], [8.445, 7.319, 24.068], [9.99, 0.885, 16.91], [9.385, 10.153, 20.348], [8.306, 8.307, 18.074], [1.325, 5.816, 15.077], [6.774, -0.234, 20.766], [10.194, 9.979, 25.173], [3.21, 8.646, 21.409], [6.896, 6.801, 19.969], [0.109, 9.656, 17.458], [3.196, 6.203, 23.786], [6.696, 9.982, 25.172], [10.196, 8.731, 23.586], [8.51, 7.806, 21.912], [10.172, 3.994, 18.326], [8.059, 7.034, 15.608], [1.443, 2.07, 24.076], [8.446, 2.071, 24.074], [3.193, 9.978, 25.172], [8.449, 3.437, 25.551], [3.904, 0.189, 21.382], [4.151, 4.774, 13.843], [3.193, 4.731, 25.177], [6.698, 0.953, 23.782], [10.235, 1.055, 15.004], [4.946, 5.879, 25.603], [8.448, 8.685, 25.543], [10.313, 8.84, 21.428], [3.193, 8.73, 23.585], [9.454, 4.127, 16.436], [4.729, 3.558, 17.809], [4.018, 7.792, 18.524], [10.172, 8.128, 18.139], [8.332, 1.398, 17.917], [3.074, 1.65, 19.466], [1.291, 2.116, 21.84], [10.007, 5.132, 19.949], [5.872, 5.301, 14.28], [6.702, 2.217, 15.616], [3.321, 10.127, 16.001], [1.97, 5.458, 12.602], [2.111, 9.654, 14.951], [6.986, 5.051, 20.131], [5.752, 5.22, 15.99], [8.518, 7.583, 12.21], [0.756, 2.313, 17.514], [0.08, 7.712, 19.765], [10.27, 6.067, 11.02], [7.447, 8.366, 16.562], [3.468, 4.896, 10.57], [6.42, 2.023, 19.697], [4.736, 10.032, 15.127], [2.334, 1.013, 21.0], [10.332, 6.673, 17.202], [2.963, 1.294, 16.458], [2.433, 4.734, 14.235], [1.36, 4.809, 21.695], [3.267, 8.959, 17.343]]}, "run_times": ["melt and quench of 2 cells with the learned potential PET-MAD, 64 runs (172 atoms): 3,551 to 6,414 s each on 4 vCPUs (AMD EPYC, Intel Xeon).", "r²SCAN relaxation, 128 runs (172 atoms): 168 to 1,793 s each on 16 vCPUs (AMD EPYC, Intel Xeon).", "HSE06 single point, 2 runs (172 atoms): 1,101 to 1,253 s each on 16 vCPUs (AMD EPYC, Intel Xeon)."]}